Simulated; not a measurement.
{"property": "XPS core-level shifts at a defect", "host": "monoclinic ZrO₂", "formula": "ZrO2", "space_group": "P2_1/c", "defect": "Be on a site of Zr", "symbol": "Be_Zr(-2)", "charge": -2, "series": ["Core-level shifts of the host's atoms around a guest on a site of Zr in monoclinic ZrO₂"], "method": "Every value is calculated by DFT, and not measured, in the plane-wave PAW program VASP 6.6.1. The cell has 144 sites, on a lattice from r²SCAN in our DFT code, with one mean-value k-point, a cutoff of 410 eV and the PAW files Be_GW, O and Zr_sv. The start is the lowest state of this charge in an earlier search of many sites, shapes and spins, in r²SCAN and HSE06. Its relaxation is in the meta-GGA r²SCAN, as a closed shell. That state's bonds, charges and core levels are used to choose at most three atoms, within 5.5 Å of the defect. On that structure, r²SCAN, the screened hybrid HSE06 and the GGA PBEsol give each one's binding energy as the difference of two total energies (ΔSCF), without and with a whole core hole. Its electron leaves the cell, the valence electrons relax, and the atoms and the other core electrons are held. The hole has no spin, and there is no spin–orbit coupling. Such an energy holds a constant of the PAW file, so only its shift is given, from a reference in the same supercell. Our own code aligns each cell with the perfect one by its far atoms' core levels, and takes out the potential of a charged defect's images, as Kumagai and Oba's point charges (Phys. Rev. B 89, 195205) in the crystal's calculated static permittivity. Bader charges are from critic2, with the smooth valence density summed in the whole density's basins, so they can differ from all-electron ones. The warm-ups start from neutral atoms' density, which in a charged cell draws a harmless warning from VASP's mixer (BRMIX).", "definitions": "A positive shift is to a higher binding energy. It's that between two peaks of one sample, with one Fermi level, in the limit of few defects. A defect that moves the Fermi level also moves all the peaks together, which isn't counted. A charged defect's own potential is counted, with no screening by free carriers or by a nearby defect of the other sign. The initial-state part is from the Kohn–Sham core level in the ground state, and the screening part is the rest, which is negative where the electrons screen the hole better than at the reference. The final state is the one that an SCF with a closed shell reached, and there are no satellites, widths or intensities. Few atoms lie beside a dilute defect, so a shift doesn't show that its peak could be seen. A small v is a vacancy.", "lab_check": "This method missed its lab check, whose mark was a mean miss of 25%. On 36 shifts of a host's atom with one or two known bonds changed, r²SCAN's mean miss was 0.63 eV, or 56% of the measured shifts' mean size (59% in HSE06 and 52% in PBEsol). Of the 34 that were measured at 0.3 eV or more, it gave 33 the right sign and 1 almost no shift, but it gave the smaller shift of Si–H in silicon the wrong sign. All are lines of O, C, Si, Ge or As, so no metal's line was checked, and none was measured at a lone defect in a bulk crystal. They are of the same bond at a surface, at an interface or in a film, where its strain, screening and charge differ. Our shift was too large in 13 of the 14 where our defect was charged (mostly O–H), and too small in 15 of the 22 where it was neutral. On 6 shifts between two forms of a guest, mostly in heavily doped or implanted samples, r²SCAN's mean miss was 2.55 eV (89%), with every sign right. Most of that miss is from two shifts in SiO₂ between forms of opposite charge, which it made about 2.5 times too large.", "known_error": "In our tests in r²SCAN, a cell about twice as large moved 35 shifts at 16 charged defects by a mean 0.02 eV (1.5% of their mean size) and at most 0.08, and 12 shifts at 6 neutral ones by a mean 0.04 eV (6%) and at most 0.15, at a deep defect in silicon. A cutoff of 600 eV with harder PAW files for the light elements moved 20 shifts by a mean 0.01 eV (0.7%). Like atoms' core levels in the perfect cells differ by up to 0.04 eV, and mostly by under 0.01, so a shift of under 0.1 eV means little. Searching 47 defects again, with three times the random moves, found a state that was over 0.1 eV lower at 5 of their 154 stable charges (3%), all in oxides.", "notes": ["Be's own line isn't given, as this defect is the reference for Be's other forms in this crystal."], "lines": [{"line": "O 1s", "atom": "O2", "which": "the O whose bonds the defect changes most, or one of several such, which is on or near a site of its own, 1.5 Å from the nearest part of the defect", "neighbours_in_r²SCAN": "1 Be at 1.53 Å and 2 Zr at 2.07 to 2.13 Å", "Bader_charge_in_r²SCAN_e": -1.45, "against": "the line of O on the same kind of site in the perfect crystal", "shift_eV": {"r²SCAN": -0.17, "HSE06": -0.19, "PBEsol": -0.18}, "shift_from_the_mean_line_of_all_its_sites_eV": {"r²SCAN": -0.39, "HSE06": -0.44, "PBEsol": -0.41}, "agreement_between_methods": "The three methods agree on the sign. They span 0.02 eV, or 11% of their mean size.", "parts_in_r²SCAN_eV": {"initial_state": -0.53, "screening": 0.36}, "alignment_and_images_included_in_r²SCAN_eV": -0.44, "reference_sites_in_r²SCAN": [{"share": 0.5, "neighbours": "4 Zr at 2.15 to 2.27 Å", "Bader_charge_e": -1.36, "shift_from_the_mean_eV": 0.22}, {"is_this_atom's": true, "share": 0.5, "neighbours": "3 Zr at 2.05 to 2.16 Å", "Bader_charge_e": -1.3, "shift_from_the_mean_eV": -0.22}]}, {"line": "Zr 3d", "atom": "Zr9", "which": "the Zr whose bonds the defect changes most, or one of several such, which is on or near a site of its own, 2.6 Å from the nearest part of the defect", "neighbours_in_r²SCAN": "7 O at 2.03 to 2.32 Å and 1 Be at 2.63 Å", "Bader_charge_in_r²SCAN_e": 2.63, "against": "the line of Zr in the perfect crystal", "shift_eV": {"r²SCAN": -0.32, "HSE06": -0.33, "PBEsol": -0.31}, "agreement_between_methods": "The three methods agree on the sign. They span 0.02 eV, or 6% of their mean size.", "parts_in_r²SCAN_eV": {"initial_state": -0.31, "screening": -0.01}, "alignment_and_images_included_in_r²SCAN_eV": -0.43, "reference_sites_in_r²SCAN": [{"neighbours": "7 O at 2.05 to 2.27 Å", "Bader_charge_e": 2.66}]}, {"line": "O 1s", "atom": "O6", "which": "of the O at and around the defect, the one with the largest initial-state shift, which is on or near a site of its own, 2.4 Å from the nearest part of the defect", "neighbours_in_r²SCAN": "3 Zr at 2.06 to 2.15 Å", "Bader_charge_in_r²SCAN_e": -1.32, "against": "the line of O on the same kind of site in the perfect crystal", "shift_eV": {"r²SCAN": -0.99, "HSE06": -1.06, "PBEsol": -0.96}, "shift_from_the_mean_line_of_all_its_sites_eV": {"r²SCAN": -0.77, "HSE06": -0.81, "PBEsol": -0.74}, "agreement_between_methods": "The three methods agree on the sign. They span 0.10 eV, or 10% of their mean size.", "parts_in_r²SCAN_eV": {"initial_state": -0.95, "screening": -0.04}, "alignment_and_images_included_in_r²SCAN_eV": -0.44, "reference_sites_in_r²SCAN": [{"is_this_atom's": true, "share": 0.5, "neighbours": "4 Zr at 2.15 to 2.27 Å", "Bader_charge_e": -1.36, "shift_from_the_mean_eV": 0.22}, {"share": 0.5, "neighbours": "3 Zr at 2.05 to 2.16 Å", "Bader_charge_e": -1.3, "shift_from_the_mean_eV": -0.22}]}], "structure_in_r²SCAN": {"shape": "One Be lies between the sites, with 3 O at 1.53 to 1.58 Å and 1 Zr at 2.63 Å. A 7-fold site of Zr is empty, 1.06 Å from the Be.", "largest_force_eV_per_Å": 0.03, "triplet_above_the_closed_shell_at_this_structure_and_k_point_eV": 4.26, "nearest_and_most_shifted_atoms": {"columns": "atom, x, y and z (Å from the defect's middle), Bader charge (e), and initial-state shift (eV; O 1s and Zr 3d) from its own site in the perfect crystal, or for one of the defect's own atoms from its reference", "rows": ["Be1 0.489 -0.168 0.124 +1.72 –", "O2 0.729 -1.319 -0.858 -1.45 -0.53", "O3 1.324 1.140 0.128 -1.42 -0.45", "O4 0.359 -0.571 1.648 -1.43 -0.42", "O5 -1.222 1.750 -1.654 -1.29 -0.94", "O6 -2.214 -1.045 0.994 -1.32 -0.95", "O7 -1.700 1.844 1.153 -1.29 -0.79", "O8 -1.745 -0.999 -1.893 -1.31 -0.89", "Zr9 2.017 0.622 2.115 +2.63 -0.31", "O10 3.119 -0.976 0.854 -1.36 -0.27", "Zr11 2.429 -2.464 -0.562 +2.64 -0.30", "Zr12 -0.932 -1.962 2.456 +2.66 -0.32", "Zr13 -2.668 -2.357 -0.526 +2.66 -0.47", "Zr14 -0.085 -1.958 -2.721 +2.66 -0.38", "Zr15 -2.681 2.724 -0.543 +2.65 -0.49", "Zr16 -3.110 0.595 2.043 +2.66 -0.47", "Zr17 -2.267 0.601 -3.126 +2.65 -0.49"]}, "primitive_cell_Å": ["5.1534 0.0000 -0.0098", "0.0000 5.2249 0.0000", "-0.8617 0.0000 5.2606"], "supercell_matrix": [[-1, -2, -1], [1, -2, 1], [-2, 1, 1]], "nearest_image_Å": 12.5}, "run_times": ["r²SCAN relaxation in VASP, with core levels and a triplet's single point (144 atoms): 587 s on 16 vCPUs (AMD EPYC).", "r²SCAN relaxation of the perfect cell in VASP, with core levels and Bader charges (144 atoms): 405 s on 16 vCPUs (AMD EPYC).", "r²SCAN single point in VASP, and its Bader charges in critic2, 2 runs (144 atoms): 176 to 312 s each on 16 vCPUs (AMD EPYC).", "r²SCAN single points without a core hole and with each, in VASP, from a semilocal warm-up, 3 runs (144 atoms): 577 to 1,031 s each on 16 vCPUs (AMD EPYC).", "HSE06 single point without a core hole, in VASP, from a semilocal warm-up, 2 runs (144 atoms): 883 to 1,351 s each on 16 vCPUs (AMD EPYC, Intel Xeon).", "HSE06 single point with a core hole, in VASP, from a semilocal warm-up, 6 runs (144 atoms): 1,036 to 1,397 s each on 16 vCPUs (AMD EPYC).", "PBEsol single points without a core hole and with each, in VASP, from a semilocal warm-up, 3 runs (144 atoms): 239 to 523 s each on 16 vCPUs (AMD EPYC).", "PBEsol single point without a core hole, in VASP, from a semilocal warm-up (144 atoms): 140 s on 16 vCPUs (AMD EPYC)."]}